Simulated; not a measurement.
{"formula": "Sc2Co5SnB2", "space_group": "P4/mbm", "property": "a calculation that gave no result", "of": {"calculation": "magnetocrystalline anisotropy", "settings": {"functional": "r2SCAN", "self-consistent": false}}, "method": {"name": "magnetocrystalline anisotropy, for the crystal as relaxed in r²SCAN", "program": "dft"}, "notes": ["The remaining notes are on the crystal's structure and ground state.", "r²SCAN puts the magnetic metals Cr, Fe and Co too low in energy beside many of their compounds, so one that has been made can seem unstable, most of all where that element is among its competing phases.", "r²SCAN can give a metal moments that are too large, or that the real one lacks, and can choose the wrong order."], "caution": "The crystal's structure or ground state is in some doubt; see the notes after the results.", "structure": {"cell": {"a": 8.86, "c": 3}, "sites": [["Sc", "4g", 0.1768, 0.6768, 0], ["Co", "2c", 0, 0.5, 0.5], ["Co", "8j", 0.0695, 0.2303, 0.5], ["Sn", "2a", 0, 0, 0], ["B", "4g", 0.3821, 0.8821, 0]], "relaxed_in": "r²SCAN", "starting_structure": "a calculated one from the Alexandria database"}, "ground_state": {"method": "r²SCAN", "program": "dft", "energy_above_hull_meV_per_atom": 12, "magnetic_order": "ferrimagnetic", "kind_of_order_is_decided_in_this_method": false}, "notes_on_the_results": {"notes": ["The anisotropy is not settled, since the spins' response to spin–orbit coupling comes out unstable. An unstable response may be the method's fault, or the calculated collinear order may be no minimum.", "The remaining notes are on the crystal's structure and ground state.", "The magnetic order is undecided, since the lowest states are too close to rank with confidence."]}, "run_times": {"this_calculation": ["r²SCAN single point with force-theorem magnetic anisotropy, stopped by an error, 3 runs (20 atoms, 162 k-points, spin-polarised): 41 s to 2.6 min each on 16 vCPUs, summing to 4.5 min."]}}